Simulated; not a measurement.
{"formula": "Na2Sc2TeS6", "space_group": "C2/m", "property": "relaxed structure and formation energy", "method": {"name": "r²SCAN", "program": "dft", "known_error": "On compounds other than oxides and halides in our tests, it missed measured formation enthalpies by 0.06 eV per atom and volumes by 1.6% on average. Its competing phases and elements may have used any of our builds. Put on one zero, their energies agreed within 0.13 meV per atom in nine of ten, but about one magnetic run in fifty ended in another state."}, "notes": ["A learned potential took the relaxation's first steps, and DFT finished it. No distortion of lower symmetry was looked for, except any that an order of spins or orbitals brings, so the crystal may be unstable against one.", "The values with spin–orbit coupling rest on a further run, with no atom moved. All the others leave it out.", "The hull is built from a list of measured and predicted phases of these elements, in the same method. Most of those were relaxed by a learned potential and then loosely by DFT, which in a few left the potential's cell as it was.", "In our tests the cohesive energies of 22 transition metals missed by 0.4 eV per atom on average, and a compound carries its elements' errors in proportion.", "A label such as S1 counts that element's sites, in the structure's order.", "Our list of phases has no other structure of this formula, so none was compared.", "The gap in r²SCAN is typically 20 to 30% too narrow, by our tests.", "With spin–orbit coupling a gap in r²SCAN is usually too narrow, so it needn't be nearer the real one than the gap without."], "structure": {"cell": {"a": 6.542, "b": 11.354, "c": 7.017, "beta": 107.53}, "sites": [["Na", "4g", 0, 0.1636, 0], ["Sc", "4h", 0, 0.3334, 0.5], ["Te", "2c", 0, 0, 0.5], ["S", "4i", 0.268, 0, 0.2832], ["S", "8j", 0.2373, 0.17, 0.7147]], "relaxed_in": "r²SCAN", "before_relaxation": {"source": "a calculated one from the Alexandria database", "space_group": "C2/m", "cell": {"a": 6.56, "b": 11.394, "c": 7.099, "beta": 107.35}, "sites": [["Na", "4g", 0, 0.1628, 0], ["Sc", "4h", 0, 0.3332, 0.5], ["Te", "2c", 0, 0, 0.5], ["S", "4i", 0.269, 0, 0.2851], ["S", "8j", 0.2367, 0.1701, 0.7129]]}}, "values": {"formation_energy_eV_per_atom": -1.434, "energy_above_hull_meV_per_atom": 34, "cohesive_energy_eV_per_atom": 4.18, "band_gap_eV": 2.3, "gap_is_direct": false, "least_direct_gap_eV": 2.32, "density_g_per_cm3": 3.05, "volume_Å3_per_atom": 22.59, "magnetic_order": "none", "formation_energy_with_spin_orbit_eV_per_atom": -1.429, "band_gap_with_spin_orbit_eV": 2.2, "least_direct_gap_with_spin_orbit_eV": 2.21, "dimensions_of_bonding": 3, "is_polar": false, "nearest_neighbours_Å": {"Sc–S": 2.59, "Te–S": 2.64, "Na–S": 2.88}, "neighbours": {"Na": "6 S (2 at 2.88, 2 at 2.89 and 2 at 2.91 Å) [NaS₆ octahedron, angles 80 to 100°]", "Sc": "6 S (2 at 2.59, 2 at 2.60 and 2 at 2.61 Å) [ScS₆ octahedron]", "Te": "6 S (2 at 2.64 and 4 at 2.65 Å) [TeS₆ octahedron, angles 86 to 94°]", "S1": "2 Sc at 2.61 Å, 1 Te at 2.64 Å and 2 Na at 2.89 Å", "S2": "2 Sc at 2.59 and 2.60 Å, 1 Te at 2.65 Å and 2 Na at 2.88 and 2.91 Å"}, "shortest_distances_of_other_pairs_Å": {"Na–Na": 3.71, "Sc–Sc": 3.78}, "lowest_mixture_of_other_formulas": [{"formula": "NaScS2", "space_group": "R-3m", "share_of_atoms": 0.727, "formation_energy_eV_per_atom": -2.018, "structure_is_from": "the Materials Project"}, {"formula": "S", "share_of_atoms": 0.182}, {"formula": "Te", "share_of_atoms": 0.091}], "energy_above_that_mixture_meV_per_atom": 34}, "notes_on_the_results": {"notes": ["Through its 6 S, Na shares edges with 3 Na, 4 Sc and 2 Te, and corners with 4 Sc and 2 Te. Through its 6 S, Sc shares edges with 4 Na, 3 Sc and 3 Te, and corners with 4 Na. Through its 6 S, Te shares edges with 4 Na and 6 Sc, and corners with 4 Na.", "The formation energy is relative to bcc Na, hcp Sc (ferromagnetic in r²SCAN, unlike the real metal; the moments lower that metal by about 40 meV per Sc atom), trigonal Te and orthorhombic S₈.", "No moments survive from a start with parallel spins.", "The band gap is indirect, from a point near k = (0.1, 0.38, 0.1) to a point near k = (0, 0.57, 0). At their nearest, the two edges' k-points lie 0.19 Å⁻¹ apart. The least direct gap lies at a point near k = (0, 0.48, 0). Here k is in the reciprocal axes of the conventional cell."]}, "run_times": {"relaxation_and_ground_state": ["The learned potential PET-MAD, first guess at the structure, which DFT may not use (11 atoms): 11 s on 4 vCPUs (Intel Xeon).", "r²SCAN single point, 3 runs (11 atoms): from 7 s (3×3×3 k-mesh) to 17 s (36 k-points, spin-polarised) on 4 vCPUs (Intel Xeon), summing to 36 s.", "r²SCAN relaxation (11 atoms, 36 k-points, 5 steps): 11 s on 4 vCPUs (Intel Xeon).", "r²SCAN single point with band energies (11 atoms, 36 k-points, bands at 109 k-points): 7 s on 16 vCPUs (Intel Xeon).", "r²SCAN single point with band energies (11 atoms, 36 k-points, bands at 62 k-points): 11 s on 4 vCPUs (Intel Xeon).", "r²SCAN+SOC single point with band energies, 2 runs (11 atoms, 3×3×3 k-mesh): 7 s (bands at 13 k-points) and 20 s (with a search for the band edges over many further k-points) on 16 vCPUs (Intel Xeon).", "Together these used 14 vCPU-minutes."]}}